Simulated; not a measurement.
{"formula": "FePd13", "space_group": "C2/m", "property": "orbital make-up of the electronic states", "method": {"name": "r²SCAN, with Löwdin's projections of the states", "program": "our DFT code", "known_error": "In our tests on 61 crystals, our DFT code and VASP agreed within 0.05 eV on a centre and 1 point on a share nine times in ten, but another choice of orbitals often changes a share by 10 to 60% of itself, and typically moves a centre by 0.1 eV, or by 0.3 for an early metal's d and 0.7 for a metal's p."}, "notes": ["Our DFT code projects the states on free atoms' orbitals, made orthogonal by Löwdin's method, and our own script averages over energy, so counts and shares are approximate.", "A shell's centre is the mean energy of the middle 80% of its filled states, over all its element's atoms, and its marks are the means around their 10% and 90% points. Its count includes its share of the bonds, so a formally empty shell has one too.", "Energies are from the Fermi level, and states are counted down to −12 eV. A shell may have gaps between its marks, so its centre is a mean and needn't be a level. Weight in a distant band can pull a mark far out, and the centre too.", "Densities of states are of both spins, and are converged to about 5%, except beside narrow peaks and in dips. Those at the Fermi level are averaged over about 0.1 eV, so beside a steep edge they take in its tail.", "The rest of the states lies in shells that aren't named, such as most elements' outer s, or in no orbital, as between the atoms. Most metals' empty p shells aren't projected on, so their neighbours' counts and shares take in part of that weight.", "The remaining notes are on the crystal's structure and ground state.", "r²SCAN puts the magnetic metals Cr, Fe and Co too low in energy beside many of their compounds, so one that has been made can seem unstable, most of all where that element is among its competing phases.", "r²SCAN can give a metal moments that are too large, or that the real one lacks, and can choose the wrong order."], "values": {"filled_shells": {"Fe 3d": {"electrons_per_atom": 6.3, "centre_eV": -4.08, "lower_mark_eV": -5.5, "upper_mark_eV": -1.3}, "Pd 4d": {"electrons_per_atom": 9.3, "centre_eV": -2.53, "lower_mark_eV": -4.6, "upper_mark_eV": -0.6}}, "states_at_the_fermi_level_per_eV_per_atom": 1.0, "mean_states_per_eV_per_atom_in_ranges_from_the_fermi_level": {"−1.5 to 0 eV": 1.78, "−0.3 to 0 eV": 1.4, "0 to 0.3 eV": 0.88, "0 to 1.5 eV": 0.57}, "shares_at_the_fermi_level_percent": {"Pd 4d": 88, "Fe 3d": 3, "the rest": 9}, "states_at_the_fermi_level_per_eV_per_atom_of_its_element": {"Fe 3d": 0.36, "Pd 4d": 0.95}}, "structure": {"cell": {"a": 10.745, "b": 7.626, "c": 5.309, "beta": 101.93}, "sites": [["Fe", "2a", 0, 0, 0], ["Pd", "2c", 0, 0, 0.5], ["Pd", "4i", 0.2263, 0, 0.8768], ["Pd", "4i", 0.3877, 0, 0.5738], ["Pd", "8j", 0.0797, 0.2993, 0.8204], ["Pd", "8j", 0.176, 0.1768, 0.2985]], "relaxed_in": "r²SCAN", "starting_structure": "a calculated one from the Open Quantum Materials Database"}, "ground_state": {"method": "r²SCAN", "program": "our DFT code", "energy_above_hull_meV_per_atom": 100, "magnetic_order": "ferromagnetic"}, "notes_on_the_results": {"notes": ["Within 1.5 eV of the Fermi level the density of states, per eV and atom and averaged over about 0.1 eV, is highest (2.10) at −0.70 eV. Within 1.5 eV of the Fermi level it is lowest (0.27) at the upper end of that range."]}, "run_times": {"this_property": ["Our DFT code, r²SCAN single point with density of states (14 atoms, 252 k-points, 1,573-point k-mesh for the density of states, spin-polarised): 2.3 min on 16 vCPUs (AMD EPYC)."]}}